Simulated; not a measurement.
{"formula": "CsInNbCl6", "space_group": "C2/c", "property": "magnetic ordering temperature, exchange couplings and magnons", "method": {"name": "r²SCAN+rVV10 fit to collinear orders' energies, with a classical Monte Carlo", "program": "The DFT code and UppASD 6.0.2", "known_error": "On insulators in our tests, it came within a quarter of the measured ordering temperature for 8 of 17, and was mostly too high."}, "notes": ["These values belong to the calculated collinear order, which may well not be the real one, and another order would have others.", "The couplings are from the energies of collinear orders, with the relaxed crystal held. 13 runs were made, in cells of up to 36 atoms. The k-meshes have 60 to 135 points.", "The Curie–Weiss temperature is much rougher than an ordering temperature, and can have the wrong sign where couplings compete.", "A coupling's neighbours are the number of such pairs that an atom of its first site has, on average.", "With the same couplings, quantum spins S would have mean-field and Curie–Weiss temperatures (S + 1)/S times as large as these classical ones.", "The remaining notes are on the crystal's structure and ground state.", "Without a U, the gap in r²SCAN+rVV10 of a compound with moments on an open d shell can be several times too narrow.", "r²SCAN+rVV10 can choose the wrong magnetic order, or give one to a crystal that really has none."], "caution": "The crystal's structure or ground state is in some doubt; see the notes after the results.", "structure": {"cell": {"a": 8.4, "b": 10.642, "c": 12.867, "beta": 95.97}, "sites": [["Cs", "4a", 0, 0, 0], ["In", "4e", 0, 0.2708, 0.25], ["Nb", "4e", 0, 0.6561, 0.25], ["Cl", "8f", 0.1486, 0.4882, 0.3464], ["Cl", "8f", 0.1717, 0.3358, 0.6133], ["Cl", "8f", 0.1814, 0.1924, 0.8435]], "relaxed_in": "r²SCAN+rVV10", "starting_structure": "a calculated one from the Alexandria database"}, "values": {"curie_temperature_K": 5.7, "mean_field_temperature_K": 9.0, "curie_weiss_temperature_K": 9.0, "model_keeps_the_order": true, "magnon_bandwidth_meV": 9.5, "spin_wave_stiffness_meV_Å2": 25, "exchange_stiffness_pJ_per_m": 0.04, "mean_spins_with_what_they_induce_μB": {"Nb": 1.0}, "chief_couplings": [{"pair": "Nb–Nb", "distance_Å": 6.78, "neighbours": 4, "J_meV": 0.55}, {"pair": "Nb–Nb", "distance_Å": 7.24, "neighbours": 2, "J_meV": 0.13}, {"pair": "Nb–Nb", "distance_Å": 7.58, "neighbours": 2, "J_meV": 0.05}, {"pair": "Nb–Nb", "distance_Å": 8.29, "neighbours": 2, "J_meV": 0.0}, {"pair": "Nb–Nb", "distance_Å": 8.4, "neighbours": 2, "J_meV": -0.08}, {"pair": "Nb–Nb", "distance_Å": 9.75, "neighbours": 2, "J_meV": -0.05}]}, "ground_state": {"method": "r²SCAN+rVV10", "program": "dft", "energy_above_hull_meV_per_atom": 119, "magnetic_order": "ferromagnetic", "kind_of_order_is_decided_in_this_method": false}, "notes_on_the_results": {"notes": ["They are fitted to E = −Σ J e·e over pairs of unit vectors, so a positive J favours parallel spins. There are 6 couplings, out to 9.7 Å, which take in those of longer bonds. The fit misses the energies by 0.00 meV per spin, where those energies span 2.4 meV per spin.", "All of one atom's couplings add up to: Nb +2.32 meV.", "In the model this order is stable against every small turn, so no spiral, canting or other order lies lower.", "The magnons are from linear spin-wave theory without anisotropy. Their stiffness is the geometric mean of three principal values that run from 10 to 52 meV Å².", "The remaining notes are on the crystal's structure and ground state.", "The crystal's relaxation moved far from the starting structure.", "The crystal's relaxation began in space group P-31c with 18 atoms in the primitive cell, and didn't keep that symmetry.", "The magnetic order is undecided, since the lowest states are too close to rank with confidence."]}, "run_times": {"this_property": ["r²SCAN+rVV10 single point, 2 runs (18 atoms, 135 k-points, spin-polarised): 2.4 to 4.4 min each on 4 vCPUs (Intel Xeon).", "r²SCAN+rVV10 single point, 11 runs (36 atoms, spin-polarised): from 70 s to 5.1 min (both of those: 60 k-points) on 16 vCPUs (Intel Xeon), summing to 28 min.", "UppASD, classical Heisenberg Monte Carlo temperature scan with the model's ground state and spin waves (2 spins and 14 couplings per cell, supercells of some thousands of spins): 18 s on 16 vCPUs (AMD EPYC).", "Together these used 8.1 vCPU-hours."]}}